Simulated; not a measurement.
{"formula": "Cu2InBS4", "space_group": "I-4", "property": "elastic stiffness", "method": {"name": "r²SCAN, from the stresses under strains of about 1% with the atoms relaxed, at 0 K", "program": "dft", "known_error": "In our tests of r²SCAN on semiconductors and insulators without moments, the bulk modulus was typically 6% from the measured one (167 crystals), and the shear modulus 4%, mostly too high (57)."}, "notes": ["The constants are the independent ones, in Voigt's notation, with x along a and y in the plane of a and b.", "The first three moduli are a polycrystal's, as Hill's means of Reuss's and Voigt's bounds, and they give the sound speeds and the Debye temperature. The hydrostatic bulk modulus is a single crystal's, in the limit of zero pressure. The minimum conductivity is Cahill's estimate of what vibrations alone would carry in the same solid fully disordered, at high temperature, and isn't the crystal's.", "An elastically stable crystal can still have unstable vibrations.", "The remaining notes are on the crystal's structure and ground state.", "r²SCAN puts Cu's and Ag's filled d levels too high, so such a compound's gap is typically 0.6 to 1.1 eV too narrow, and can close."], "values": {"bulk_modulus_GPa": 92.1, "shear_modulus_GPa": 39.0, "young_modulus_GPa": 103, "poisson_ratio": 0.31, "elastically_stable": true, "elastic_constants_GPa": {"C11": 126, "C12": 69.1, "C13": 77.1, "C33": 133, "C44": 51.0, "C66": 49.0, "C16": -2.4}, "density_g_per_cm3": 4.53, "hydrostatic_bulk_modulus_GPa": 91.9, "bulk_modulus_bounds_GPa": [91.9, 92.3], "shear_modulus_bounds_GPa": [37.1, 40.9], "universal_anisotropy_index": 0.52, "bulk_over_shear_modulus": 2.36, "young_moduli_along_x_y_z_GPa": [73.2, 73.2, 71.7], "linear_compressibilities_along_x_y_z_per_TPa": [3.99, 3.99, 2.9], "longitudinal_sound_speed_km_per_s": 5.64, "transverse_sound_speed_km_per_s": 2.93, "mean_sound_speed_km_per_s": 3.28, "debye_temperature_K": 377, "minimum_lattice_thermal_conductivity_W_per_m_K": 0.95}, "structure": {"cell": {"a": 5.22, "c": 10.256}, "sites": [["Cu", "2a", 0, 0, 0], ["Cu", "2c", 0, 0.5, 0.25], ["In", "2b", 0, 0, 0.5], ["B", "2d", 0, 0.5, 0.75], ["S", "8g", 0.2027, 0.2654, 0.8564]], "relaxed_in": "r²SCAN", "starting_structure": "a calculated one, made by putting other elements into a structure from the Materials Project or the Crystallography Open Database and relaxing it with the learned potential PET-OMat"}, "ground_state": {"method": "r²SCAN", "program": "dft", "energy_above_hull_meV_per_atom": 27, "magnetic_order": "none"}, "run_times": {"this_property": ["r²SCAN relaxation in a fixed cell for the elastic constants, 4 runs (8 atoms, 128 k-points): from 27 s (5 steps) to 61 s (4 steps) on 4 vCPUs, summing to 2.8 min.", "r²SCAN relaxation in a fixed cell for the elastic constants (8 atoms, 128 k-points, 1 step): 5 s on 16 vCPUs (AMD EPYC).", "Together these used 13 vCPU-minutes."]}}